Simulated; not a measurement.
{"material": "amorphous SiO₂/largely crystalline HfO₂ with an oxide layer of 50% Ge and 50% Ti", "family": "dipole layers between amorphous silica and largely crystalline hafnia", "design": {"dopant": "Ge", "codopant": "Ti", "share": 50}, "added_cations_1e14_per_cm2": {"Ge": 3.63, "Ti": 3.63}, "method": "Learned potentials made this structure. NEP89 quenched the two films, and PET-MAD relaxed them, and then, with every mass set to 25 u, melted the middle of the stack at 5000 K, held it at 3200 K for 4.5 ps, cooled it to 1400 K in 9 ps and then to 100 K, and relaxed it. r²SCAN at 500 eV (PAW, Γ point, dipole correction) then relaxed it for up to 12 steps, towards 0.12 eV/Å. Atoms tagged 0 stayed where the potentials put them, and those tagged 2 moved as one body. The undoped stacks' and crystalline oxides' values were calculated beforehand in the DFT code, with the same PAW files. A threshold shift is the vacuum step of a blank, which is the same stack with a layer of HfO₂, less this stack's.", "check_against_measurements": "This method missed its check: for six elements, differences between mean shifts were 0.32 V off, where 0.25 was allowed and predicting no change gives 0.44. That supports a large change's direction, and not its size. The other quantities are unchecked. No measured shift was compared for Ge. Measured with Ti alone, in other stacks: about +0.25 V for 1 nm of its oxide (Maeng et al., Applied Physics Letters 96, 082905, 2010).", "limits": "There is no silicon channel, gate metal or fixed charge, and the layer was put at the interface by hand. The potentials have no explicit long-range electrostatics. PET-MAD's energies favour large dipoles more than r²SCAN's do, so it probably exaggerates differences between layers. The slab's free faces can set its gap. The melt's height is fixed by an assumed volume for each oxide, which the added thickness mostly repeats.", "note": "This is one small glass. Its step scatters from glass to glass by 0.6 to 1.2 V, depending on the layer, so only the mean of many is a prediction. A state's shares are as the DFT code divides it among the atoms, and another division would give other shares.", "zero_of_the_shifts": "The blank only adds HfO₂ to HfO₂, which should shift nothing, yet its vacuum step lies 0.26 ± 0.05 V from that of the stack with no layer, for an unknown cause. So the zero of these shifts is unsure by about that much, and those from the blank were mostly more negative than the measured ones. This layer's mean shift is negative from the blank and positive from the stack with no layer, so the calculation doesn't show which way it moves a threshold.", "threshold_shift_of_all_cells_V": {"mean": -0.12, "standard_error": 0.07, "cells": 124, "mean_from_the_stack_with_no_layer": 0.134}, "r2SCAN": {"vacuum_step_hafnia_less_silica_eV": -2.584, "slab_gap_eV": 3.052, "highest_filled_state_shares": {"O": 0.95, "Si": 0.0, "Hf": 0.04, "Ge": 0.0, "Ti": 0.01}, "lowest_empty_state_shares": {"O": 0.21, "Si": 0.0, "Hf": 0.02, "Ge": 0.02, "Ti": 0.74}, "threshold_shift_V": 0.64, "largest_force_left_eV_per_angstrom": 0.158, "dopants": {"Ge": {"effective_coordination_number": 3.99, "oxygen_bond_angstrom": 1.75, "share_of_its_oxygens_on_Si": 0.4, "share_of_its_oxygens_on_Hf": 0.27}, "Ti": {"effective_coordination_number": 4.52, "oxygen_bond_angstrom": 1.906, "share_of_its_oxygens_on_Si": 0.28, "share_of_its_oxygens_on_Hf": 0.61}}, "Si_O_Si_bridges": 42, "oxygens_on_one_Si": 12, "O_O_bonds": 0}, "structure_from_the_learned_potentials": {"cell_angstrom": [10.5, 10.5, 29.0], "elements": "O O O O O Si Si O Si Si Si Si O O O O O O Si O O O Si O Si Si O Si Si O O O O O O Si O O O O Si O O O O Si Si Si O O O Si Si Si O O O O O O O Si O O O Si O O Si Si O O Hf Hf O Hf Hf O Hf O O O O O Hf O O O O Hf O O Hf Hf Hf Hf Hf O Hf O O Hf Hf O O O O O O O O Hf O O Hf O Hf O O O O O Hf O O Hf O O O O O Hf O O O O Hf O Hf O O O Hf O O O O Ge Ge O Ti O O Ti O O O Ge O Ti O O Ge Ti O O O O", "tags": "111000101010110100111100010011000101110011101011010100111101110001110000212121122211121111122121111122212111222222222221211111122122211121121222111111111111111111111111", "positions_angstrom": [[7.299, 0.576, 9.866], [1.037, 7.893, 9.395], [8.089, 7.416, 12.293], [3.056, 2.138, 5.256], [9.836, 2.84, 7.548], [6.588, 8.017, 8.505], [8.669, 8.294, 13.547], [6.633, 6.939, 7.301], [2.631, 8.211, 9.245], [5.746, 5.693, 6.813], [6.309, 3.81, 11.177], [9.728, 3.36, 5.994], [9.496, 9.795, 10.418], [9.607, 7.457, 14.572], [7.892, 8.933, 8.351], [2.704, 2.255, 11.317], [4.562, 0.267, 6.423], [6.863, 2.815, 7.488], [7.743, 6.683, 10.886], [9.748, 5.018, 13.429], [7.332, 2.643, 11.661], [6.594, 7.444, 10.018], [1.737, 2.535, 6.089], [1.404, 1.349, 7.166], [3.181, 6.99, 6.669], [0.198, 6.543, 9.787], [0.522, 5.616, 8.498], [4.098, 9.515, 7.29], [10.383, 10.012, 11.76], [3.775, 2.318, 13.744], [2.936, 9.624, 8.441], [5.341, 8.984, 8.179], [10.031, 4.957, 6.119], [0.379, 1.019, 12.019], [1.696, 6.51, 6.267], [1.093, 2.155, 11.117], [3.339, 8.215, 10.714], [1.847, 4.78, 13.351], [3.284, 7.019, 8.303], [5.412, 4.876, 8.174], [4.094, 2.374, 12.173], [0.675, 1.782, 9.599], [7.103, 5.201, 11.125], [1.871, 3.975, 6.858], [4.915, 3.806, 12.007], [6.883, 3.196, 5.894], [0.508, 4.878, 12.416], [5.666, 5.317, 15.201], [3.531, 8.483, 6.167], [0.396, 3.531, 11.55], [0.426, 2.668, 5.134], [2.644, 8.606, 12.135], [5.512, 3.273, 8.289], [0.095, 1.511, 8.121], [0.681, 6.033, 11.26], [9.08, 6.66, 9.951], [10.235, 8.443, 18.255], [2.284, 6.405, 15.817], [6.562, 4.777, 5.764], [5.122, 1.221, 11.578], [9.588, 9.52, 13.057], [8.512, 10.185, 9.18], [9.449, 0.382, 8.023], [4.343, 6.039, 6.088], [8.344, 2.953, 5.286], [6.741, 1.15, 11.305], [5.759, 3.061, 9.822], [3.39, 9.81, 12.934], [0.892, 5.282, 6.959], [4.426, 1.811, 6.047], [4.299, 2.592, 7.47], [5.72, 2.302, 5.198], [7.383, 1.679, 23.436], [0.223, 2.546, 19.683], [2.13, 0.536, 23.856], [0.474, 7.455, 19.892], [3.883, 1.686, 23.436], [8.019, 1.53, 17.829], [9.179, 10.317, 18.432], [2.127, 5.79, 23.864], [0.38, 2.939, 21.857], [9.13, 8.229, 23.805], [5.586, 6.702, 19.951], [0.683, 0.696, 18.56], [4.114, 2.604, 19.758], [5.635, 0.536, 23.859], [9.598, 6.328, 16.618], [4.463, 5.528, 14.137], [5.747, 3.716, 15.63], [7.492, 2.608, 19.716], [2.103, 9.192, 19.872], [0.378, 5.465, 22.049], [3.878, 6.94, 23.434], [4.02, 2.33, 15.699], [9.131, 9.597, 22.327], [5.664, 5.333, 18.467], [7.396, 7.903, 19.719], [2.157, 3.431, 19.832], [9.169, 5.289, 18.336], [9.111, 6.611, 19.984], [9.128, 5.788, 23.866], [0.38, 1.682, 23.437], [5.632, 9.6, 22.331], [5.814, 1.418, 19.754], [5.63, 5.792, 23.863], [0.688, 5.927, 18.565], [7.11, 5.808, 14.657], [5.567, 9.275, 20.205], [7.383, 0.214, 22.038], [5.63, 2.978, 23.811], [9.131, 2.974, 23.819], [2.13, 9.603, 22.327], [2.127, 8.231, 23.8], [0.379, 8.191, 21.847], [7.381, 6.936, 23.436], [0.379, 0.218, 22.041], [9.13, 4.346, 22.344], [7.39, 2.937, 21.858], [5.626, 8.232, 23.806], [7.288, 9.396, 18.236], [3.881, 8.192, 21.847], [9.154, 3.937, 20.131], [2.135, 4.569, 17.92], [3.481, 6.31, 18.283], [2.224, 6.714, 20.504], [5.525, 10.441, 18.367], [3.087, 0.504, 15.729], [7.385, 8.186, 21.849], [3.879, 5.464, 22.05], [5.199, 6.145, 16.544], [3.884, 0.218, 22.043], [5.63, 4.352, 22.341], [2.132, 2.977, 23.811], [1.908, 8.862, 17.032], [5.66, 3.978, 20.237], [2.546, 3.505, 16.3], [0.378, 6.938, 23.433], [3.458, 0.804, 18.71], [3.818, 7.72, 19.848], [9.129, 0.531, 23.857], [9.006, 9.27, 20.219], [7.382, 5.464, 22.05], [2.127, 4.35, 22.34], [3.882, 2.939, 21.854], [7.343, 0.165, 12.424], [5.554, 1.488, 16.961], [9.623, 9.724, 16.354], [7.081, 0.12, 14.145], [2.788, 5.99, 14.147], [7.47, 8.951, 14.446], [10.436, 8.21, 16.414], [7.771, 1.444, 15.051], [2.534, 7.388, 13.165], [7.331, 2.558, 16.413], [7.389, 6.444, 18.24], [4.225, 8.389, 15.268], [8.561, 3.968, 15.99], [3.91, 9.978, 14.586], [7.233, 3.928, 18.193], [8.895, 5.505, 15.006], [9.112, 1.351, 19.975], [5.409, 0.369, 14.538], [2.119, 10.156, 18.334], [3.569, 7.543, 16.715], [4.257, 8.799, 18.026], [1.195, 9.105, 11.693], [0.183, 3.6, 18.041], [4.16, 3.815, 18.219]]}, "structure_after_r2SCAN": {"cell_angstrom": [10.5, 10.5, 29.0], "elements": "O O O O O Si Si O Si Si Si Si O O O O O O Si O O O Si O Si Si O Si Si O O O O O O Si O O O O Si O O O O Si Si Si O O O Si Si Si O O O O O O O Si O O O Si O O Si Si O O Hf Hf O Hf Hf O Hf O O O O O Hf O O O O Hf O O Hf Hf Hf Hf Hf O Hf O O Hf Hf O O O O O O O O Hf O O Hf O Hf O O O O O Hf O O Hf O O O O O Hf O O O O Hf O Hf O O O Hf O O O O Ge Ge O Ti O O Ti O O O Ge O Ti O O Ge Ti O O O O", "tags": "111000101010110100111100010011000101110011101011010100111101110001110000212121122211121111122121111122212111222222222221211111122122211121121222111111111111111111111111", "positions_angstrom": [[7.338, 0.543, 9.852], [1.026, 7.842, 9.443], [8.075, 7.227, 12.27], [3.056, 2.138, 5.256], [9.836, 2.84, 7.548], [6.588, 8.017, 8.505], [8.662, 8.053, 13.541], [6.633, 6.939, 7.301], [2.605, 8.21, 9.22], [5.746, 5.693, 6.813], [6.298, 3.69, 11.181], [9.728, 3.36, 5.994], [9.514, 9.685, 10.422], [9.615, 7.14, 14.482], [7.892, 8.933, 8.351], [2.707, 2.164, 11.322], [4.562, 0.267, 6.423], [6.863, 2.815, 7.488], [7.71, 6.572, 10.838], [9.671, 4.716, 13.368], [7.292, 2.508, 11.695], [6.577, 7.387, 10.001], [1.737, 2.535, 6.089], [1.404, 1.349, 7.166], [3.181, 6.99, 6.669], [0.171, 6.481, 9.798], [0.522, 5.616, 8.498], [4.098, 9.515, 7.29], [10.376, 9.741, 11.799], [3.79, 2.104, 13.756], [2.936, 9.624, 8.441], [5.341, 8.984, 8.179], [10.031, 4.957, 6.119], [0.598, 0.666, 11.991], [1.696, 6.51, 6.267], [1.118, 1.928, 11.121], [3.295, 8.31, 10.679], [1.769, 4.497, 13.233], [3.284, 7.019, 8.303], [5.412, 4.876, 8.174], [4.092, 2.227, 12.178], [0.695, 1.647, 9.596], [7.088, 5.082, 11.074], [1.871, 3.975, 6.858], [4.912, 3.657, 12.024], [6.883, 3.196, 5.894], [0.414, 4.606, 12.336], [5.625, 4.894, 15.143], [3.531, 8.483, 6.167], [0.272, 3.219, 11.554], [0.426, 2.668, 5.134], [2.582, 8.359, 12.126], [5.512, 3.273, 8.289], [0.095, 1.511, 8.121], [0.592, 5.783, 11.214], [9.054, 6.613, 9.918], [10.288, 7.824, 18.162], [2.172, 6.24, 15.531], [6.562, 4.777, 5.764], [5.095, 1.083, 11.538], [9.478, 9.378, 13.088], [8.55, 10.15, 9.183], [9.449, 0.382, 8.023], [4.343, 6.039, 6.088], [8.344, 2.953, 5.286], [6.717, 1.02, 11.289], [5.744, 2.997, 9.812], [3.122, 9.575, 13.049], [0.892, 5.282, 6.959], [4.426, 1.811, 6.047], [4.299, 2.592, 7.47], [5.72, 2.302, 5.198], [7.336, 0.824, 23.332], [0.172, 1.807, 19.616], [2.083, -0.32, 23.751], [0.358, 6.702, 19.746], [3.835, 0.831, 23.331], [8.028, 0.849, 17.758], [9.159, 9.6, 18.37], [2.08, 4.934, 23.759], [0.333, 2.084, 21.752], [9.083, 7.374, 23.7], [5.515, 5.928, 19.793], [0.678, 0.004, 18.574], [4.086, 1.856, 19.656], [5.588, -0.32, 23.754], [9.519, 5.944, 16.519], [4.386, 5.074, 14.144], [5.706, 3.335, 15.709], [7.471, 1.864, 19.635], [2.082, 8.442, 19.831], [0.33, 4.609, 21.944], [3.831, 6.084, 23.329], [3.951, 2.021, 15.709], [9.084, 8.742, 22.222], [5.596, 4.61, 18.278], [7.361, 7.098, 19.586], [2.122, 2.704, 19.807], [9.14, 4.538, 18.004], [9.042, 5.837, 19.792], [9.081, 4.932, 23.762], [0.332, 0.827, 23.332], [5.584, 8.745, 22.226], [5.788, 0.662, 19.671], [5.583, 4.936, 23.758], [0.601, 5.26, 18.319], [7.044, 5.373, 14.554], [5.554, 8.509, 20.094], [7.336, -0.641, 21.934], [5.582, 2.122, 23.706], [9.084, 2.119, 23.714], [2.082, 8.748, 22.222], [2.08, 7.375, 23.695], [0.332, 7.335, 21.742], [7.334, 6.081, 23.331], [0.332, -0.638, 21.936], [9.083, 3.491, 22.239], [7.342, 2.082, 21.753], [5.579, 7.376, 23.701], [7.275, 8.666, 18.149], [3.834, 7.336, 21.743], [9.1, 3.166, 20.036], [2.063, 3.9, 17.942], [3.398, 5.592, 18.103], [2.127, 5.893, 20.325], [5.518, 9.679, 18.331], [3.094, 0.184, 15.771], [7.338, 7.331, 21.744], [3.832, 4.608, 21.946], [5.176, 5.751, 16.472], [3.836, -0.638, 21.938], [5.583, 3.496, 22.236], [2.085, 2.122, 23.706], [1.92, 8.341, 16.944], [5.591, 3.219, 20.122], [2.433, 3.21, 16.159], [0.331, 6.083, 23.328], [3.458, 0.078, 18.679], [3.72, 6.911, 19.723], [9.082, -0.325, 23.752], [8.982, 8.444, 20.125], [7.335, 4.608, 21.945], [2.08, 3.495, 22.235], [3.835, 2.084, 21.749], [7.271, -0.059, 12.341], [5.609, 0.954, 16.898], [9.654, 9.208, 16.323], [7.026, -0.199, 14.048], [2.776, 5.674, 13.959], [7.423, 8.65, 14.426], [10.484, 7.695, 16.283], [7.756, 1.091, 14.966], [2.89, 6.982, 12.86], [7.199, 1.926, 16.47], [7.314, 5.682, 18.071], [4.258, 8.074, 15.259], [8.583, 3.662, 16.081], [3.871, 9.658, 14.603], [7.154, 3.182, 18.118], [8.826, 5.115, 14.945], [9.07, 0.578, 19.919], [5.348, 0.048, 14.398], [2.098, 9.466, 18.331], [3.575, 7.02, 16.551], [4.19, 8.113, 18.002], [1.006, 8.586, 11.899], [0.159, 2.869, 17.976], [4.097, 3.011, 18.047]]}, "run_times": ["melt and quench of 2 cells with the learned potential PET-MAD, 64 runs (168 atoms): 2,103 to 5,665 s each on 4 vCPUs (AMD EPYC, Intel Xeon).", "r²SCAN relaxation, 126 runs (168 atoms): 106 to 608 s each on 16 vCPUs (AMD EPYC, Intel Xeon).", "HSE06 single point, 4 runs (168 atoms): 455 to 755 s each on 16 vCPUs (AMD EPYC)."]}